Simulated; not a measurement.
{"formula": "C20H26N10O14", "space_group": "P-1", "property": "relaxed structure and formation energy", "method": {"name": "r²SCAN+rVV10", "program": "dft", "known_error": "On molecular and organic crystals with hydrogen in our tests, none with a Hubbard U, it put 14 formation energies 0.1 eV per atom below their measured enthalpies, and made volumes 5% too small, on average. Its competing phases and elements may have used any of our builds. Put on one zero, their energies agreed within 0.13 meV per atom in nine of ten, but about one magnetic run in fifty ended in another state."}, "notes": ["The hull is built from a list of measured and predicted phases of these elements, in the same method. Most of those were relaxed by a learned potential and then loosely by DFT, which in a few left the potential's cell as it was.", "The formation energy leaves out zero-point energy, which matters with so much hydrogen, and in our tests those of compounds rich in N–H bonds lay 0.06 to 0.19 eV per atom below their measured enthalpies.", "The cohesive energy is relative to free atoms, and not to free molecules.", "An organic compound can lie far above the hull and still keep, since its bonds change only over high barriers.", "The groups are judged by their atoms' distances, and leave out bonds to metals.", "A label such as C1 counts that element's sites, in the structure's order.", "The formation energy is relative to graphite, H₂ molecules, O₂ molecules and N₂ molecules.", "Our list of phases has no other structure of this formula, so none was compared.", "In a crystal of molecules, the gap in r²SCAN+rVV10 was typically 35 to 45% narrower than by G₀W₀ in our tests."], "structure": {"cell": {"a": 7.324, "b": 8.061, "c": 11.138, "alpha": 99.53, "beta": 96.99, "gamma": 108.53}, "sites": [["C", "2i", 0.0385, 0.3356, 0.4632], ["C", "2i", 0.148, 0.4694, 0.8618], ["C", "2i", 0.149, 0.3058, 0.9009], ["C", "2i", 0.1989, 0.5165, 0.4866], ["C", "2i", 0.2272, 0.2996, 0.0177], ["C", "2i", 0.2537, 0.6292, 0.9583], ["C", "2i", 0.3226, 0.4604, 0.1043], ["C", "2i", 0.3353, 0.6241, 0.0749], ["C", "2i", 0.3377, 0.0604, 0.4851], ["C", "2i", 0.397, 0.9666, 0.3751], ["H", "2i", 0.0342, 0.2831, 0.5475], ["H", "2i", 0.0614, 0.2413, 0.3893], ["H", "2i", 0.1583, 0.6156, 0.6622], ["H", "2i", 0.2111, 0.5654, 0.4015], ["H", "2i", 0.1798, 0.0307, 0.4676], ["H", "2i", 0.2636, 0.7834, 0.5875], ["H", "2i", 0.2207, 0.1725, 0.0402], ["H", "2i", 0.3384, 0.5073, 0.5256], ["H", "2i", 0.3138, 0.8218, 0.3547], ["H", "2i", 0.349, 0.0622, 0.6685], ["H", "2i", 0.3643, 0.018, 0.2934], ["H", "2i", 0.4111, 0.7481, 0.1422], ["H", "2i", 0.4099, 0.206, 0.4986], ["O", "2i", 0.0108, 0.9998, 0.1525], ["O", "2i", 0.057, 0.4696, 0.76], ["O", "2i", 0.0874, 0.1364, 0.7029], ["O", "2i", 0.2777, 0.8279, 0.8286], ["O", "2i", 0.3061, 0.9281, 0.0253], ["O", "2i", 0.404, 0.3134, 0.251], ["O", "2i", 0.51, 0.6041, 0.2963], ["N", "2i", 0.0675, 0.136, 0.8113], ["N", "2i", 0.1563, 0.6503, 0.5767], ["N", "2i", 0.2792, 0.8064, 0.9353], ["N", "2i", 0.3914, 0.998, 0.5965], ["N", "2i", 0.4172, 0.4585, 0.2244]], "relaxed_in": "r²SCAN+rVV10", "before_relaxation": {"source": "a measured one from the Crystallography Open Database", "space_group": "P-1", "cell": {"a": 7.715, "b": 8.166, "c": 11.302, "alpha": 98.14, "beta": 98.97, "gamma": 109.25}, "sites": [["C", "2i", 0.0332, 0.3378, 0.4654], ["C", "2i", 0.1526, 0.466, 0.8609], ["C", "2i", 0.1576, 0.3052, 0.9002], ["C", "2i", 0.1883, 0.5168, 0.4896], ["C", "2i", 0.2353, 0.2965, 0.0152], ["C", "2i", 0.2518, 0.62, 0.9578], ["C", "2i", 0.323, 0.453, 0.1019], ["C", "2i", 0.3317, 0.6141, 0.0738], ["C", "2i", 0.3474, 0.0596, 0.4793], ["C", "2i", 0.406, 0.9701, 0.3753], ["H", "2i", 0.0337, 0.2912, 0.5397], ["H", "2i", 0.0549, 0.2561, 0.4034], ["H", "2i", 0.157, 0.618, 0.647], ["H", "2i", 0.1971, 0.557, 0.4132], ["H", "2i", 0.2133, 0.0352, 0.4581], ["H", "2i", 0.228, 0.755, 0.584], ["H", "2i", 0.2296, 0.1883, 0.0348], ["H", "2i", 0.3073, 0.5068, 0.5226], ["H", "2i", 0.3361, 0.8434, 0.3575], ["H", "2i", 0.359, 0.048, 0.649], ["H", "2i", 0.379, 0.0152, 0.3024], ["H", "2i", 0.3912, 0.7181, 0.1329], ["H", "2i", 0.4124, 0.1869, 0.4938], ["O", "2i", 0.0265, 0.9912, 0.1621], ["O", "2i", 0.0655, 0.4638, 0.7581], ["O", "2i", 0.1103, 0.1367, 0.7077], ["O", "2i", 0.2583, 0.8203, 0.8304], ["O", "2i", 0.3035, 0.9152, 0.0227], ["O", "2i", 0.4179, 0.3106, 0.2447], ["O", "2i", 0.487, 0.5892, 0.2985], ["N", "2i", 0.0732, 0.139, 0.8092], ["N", "2i", 0.1521, 0.6476, 0.5768], ["N", "2i", 0.2705, 0.7965, 0.9349], ["N", "2i", 0.3922, 0.9953, 0.5905], ["N", "2i", 0.4143, 0.4504, 0.2226]]}}, "values": {"formation_energy_eV_per_atom": -0.204, "energy_above_hull_meV_per_atom": 465, "cohesive_energy_eV_per_atom": 4.53, "band_gap_eV": 2.18, "gap_is_direct": true, "least_direct_gap_eV": 2.18, "density_g_per_cm3": 1.73, "volume_Å3_per_atom": 8.63, "magnetic_order": "none", "covalent_groups_of_non_metals_per_formula_unit": {"C4H12N2": 1, "C6H2N3O7": 2, "C4H10N2": 1}, "dimensions_of_bonding": 0, "is_polar": false, "nearest_neighbours_Å": {"H–N": 1.02, "C–H": 1.08, "O–N": 1.22, "C–O": 1.24, "C–C": 1.37}, "neighbours": {"C1, C4, C9 and C10": "2 H at 1.09 to 1.10 Å (108 to 110° apart), 1 N at 1.47 to 1.49 Å and 1 C at 1.51 Å (N–C–C 109 to 111°)", "C2": "1 O at 1.24 Å and 2 C at 1.46 Å", "C3, C6 and C7": "2 C at 1.37 to 1.46 Å and 1 N at 1.43 to 1.45 Å", "C5 and C8": "1 H at 1.08 Å and 2 C at 1.37 to 1.39 Å (C–C–C 119 to 120°)", "H1, H2, H4, H5, H7, H8, H9, H11, H12 and H13": "1 C at 1.08 to 1.10 Å", "H3": "1 N at 1.04 Å, facing 1 O at 1.79 Å (N–H···O 151°)", "H6": "1 N at 1.09 Å, facing 1 N at 1.66 Å (N–H···N 169°)", "H10": "1 N at 1.02 Å, facing 1 O at 2.24 Å (N–H···O 137°)", "O1, O3, O4, O5, O6 and O7": "1 N at 1.22 to 1.24 Å", "O2": "1 C at 1.24 Å", "N1, N3 and N5": "2 O at 1.22 to 1.24 Å (123 to 124° apart) and 1 C at 1.43 to 1.45 Å", "N2": "2 H at 1.04 and 1.09 Å (109° apart) and 2 C at 1.48 and 1.49 Å (C–N–C 112°)", "N4": "1 H at 1.02 Å and 2 C at 1.47 Å (C–N–C 111°)"}, "lowest_mixture_of_other_formulas": [{"formula": "NH4HCO3", "space_group": "Pccn", "share_of_atoms": 0.571, "formation_energy_eV_per_atom": -0.965, "structure_is_from": "the Materials Project"}, {"formula": "C", "share_of_atoms": 0.214}, {"formula": "NH4CH2O2N", "space_group": "Ibam", "share_of_atoms": 0.157, "formation_energy_eV_per_atom": -0.731, "structure_is_from": "the Materials Project"}, {"formula": "N2", "space_group": "P4_2/mnm", "share_of_atoms": 0.057, "formation_energy_eV_per_atom": -0.047, "structure_is_from": "the Materials Project"}], "energy_above_that_mixture_meV_per_atom": 465}, "measured": ["Measured at 299 K: a = 7.715 Å, b = 8.166 Å, c = 11.302 Å, α = 98.14°, β = 98.97° and γ = 109.25° (Wang and Jia, Acta Crystallographica E, 2008; COD 2217960). The relaxed volume is 7.0% smaller. In the measured cell, the relaxed fractional coordinates put every atom but H within 0.19 Å of its measured place, and every H within 0.29 Å. A measured place of H is often rough, above all where it was found with X-rays, which hardly see H and put it too near the atom that it is bonded to."], "notes_on_the_results": {"notes": ["DFT reaches this structure both by itself and after a learned potential has taken the relaxation's first steps. No distortion of lower symmetry was looked for, except any that an order of spins or orbitals brings, so the crystal may be unstable against one.", "Its volume ends 7% smaller than in the measured structure from which it began. The calculation leaves out thermal and zero-point expansion.", "The strongest bonds, judged by their lengths, form separate C₄H₁₂N₂, C₆H₂O₇N₃ and C₄H₁₀N₂ groups, and the shortest contact between those is H–N at 1.66 Å. Between atoms other than H it is O–N at 2.74 Å.", "No moments survive from a start with parallel spins.", "The band gap is direct, at the zone-boundary point k = (0.5, 0, 0). The conduction bands are as low at the zone-boundary point k = (0, 0, 0.5), to within 0.01 eV. Here k is in the reciprocal axes of the conventional cell."]}, "run_times": {"relaxation_and_ground_state": ["The learned potential PET-MAD, first guess at the structure, which DFT may not use (70 atoms): 76 s on 4 vCPUs (AMD EPYC).", "r²SCAN+rVV10 single point, 2 runs (70 atoms, 18 k-points, spin-polarised): 17 to 29 s each on 16 vCPUs (Intel Xeon).", "r²SCAN+rVV10 relaxation, 5 runs (70 atoms): from 14 s (18 k-points, 2 steps) to 54 s (18 k-points, 17 steps) on 16 vCPUs (Intel Xeon), summing to 2.9 min.", "r²SCAN+rVV10 single point with band energies, 2 runs (70 atoms, 18 k-points): 31 s (bands at 40 k-points) and 76 s (bands at 89 k-points) on 16 vCPUs (Intel Xeon).", "Together these used 91 vCPU-minutes."]}}